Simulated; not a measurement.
{"material": "amorphous Nb₀.₈Ba₀.₂O₂.₂ on monolayer WS₂", "family": "amorphous insulators on monolayer channels", "design": {"channel": "WS2", "host": "Nb", "guest": "Ba", "share": 0.2, "nitrogen": 0}, "what": "one periodic stack of amorphous Nb₀.₈Ba₀.₂O₂.₂ and monolayer WS₂, with two interfaces", "formula": "Ba7Nb28W12H8O81S24", "method": "A stack is periodic, with one perfect trigonal prismatic sheet of 12 formula units between the two faces of a film of the insulator. The film was melted and quenched alone by the learned potential PET-MAD, with every mass set to 25 u, and four hydrogens on each face, which extra anions balance (two H₂O in an oxide). Restraints kept it within 21 Å, the anions apart, and each hydrogen on an anion near its face. That potential, with D3's dispersion, laid the sheet on the film and set the stack's height. Then r²SCAN+rVV10 relaxed its atoms for up to about eight steps at Γ, and r²SCAN at one other k-point lined up the sheet and the film's middle by the potentials at their atoms. The insulator's edges are medians over 6 cells of the glass alone, which PET-MAD quenched and r²SCAN relaxed. They are from PBE0 with 1/ε∞ of exact exchange, in one snapshot of PET-MAD's zero-point and 300 K vibrations. The sheet is cut from the 2H crystal, as r²SCAN+rVV10 relaxes that. Its edges are the free sheet's in HSE06, each moved as spin–orbit coupling moves r²SCAN's. The code is our DFT code, but for the crystal, the spin–orbit shifts and the glass's ε∞, which are VASP's.", "check_against_measurements": {"summary": "This method failed its check, against 20 barriers for holes by photoemission on MoS₂ and WS₂ of one or more layers. A change of insulator was 1.31 eV off (root mean square), where 0.5 was allowed and predicting no change gives 1.28. The values were 1.0 eV off, and the worst, one each of TiO₂ and ZnO, 2.5 eV. Three changes of channel on silica were 0.95 eV off, against 0.57. Six conduction edges by internal photoemission were from 0.4 eV too low to 1.4 eV too high. These figures are from before hydrogen was tethered to the anions in the melt. The channel's gap, which the barrier for electrons subtracts, is unchecked, as are the density, the permittivity and the bonds.", "properties": {}}, "caveats": ["The barriers rest on the dipoles of the film's faces, which the potential and the assumed amount of hydrogen set, and the standard errors leave that out. The potential feels no long-range field, and nothing keeps a film unpolarised. So a stack's barriers are for the film's middle, between faces whose own can differ by 2 eV. An insulator that is grown on a sheet may meet it quite differently, and its screening of the sheet's gap isn't included.", "A stack has a gap if r²SCAN gives it over 0.3 eV at its one k-point. The others are averaged in, and the mean is unsound if they are the majority.", "By our own rule, a cell is partly crystallised if its cations' strongest Bragg peak is over half a perfect crystal's. Glassy ones have 0.15 to 0.4 of it, and some lie between.", "The hybrid's gaps of these glasses can miss those of real films by about 2 eV either way. Silica's is 9.9 eV against a measured 8.9 (Afanas'ev and Stesmans, 2000).", "The quick quench leaves defects in some films, such as molecules of water, or silicon with under four anions."], "this_stack": {"electron_barrier_ev": 0.756, "hole_barrier_ev": 2.595, "r2scan_gap_at_one_k_point_ev": 2.126}, "mean_of_all_stacks": {"electron_barrier_ev": 0.543, "hole_barrier_ev": 2.809, "percent_with_a_gap": 100.0}, "partly_crystallised": false, "strongest_bragg_peak_of_the_cations": 0.221, "closest_pair_across_without_hydrogen": {"atoms": "S–O", "angstrom": 2.9}, "hydrogens_on_no_anion": 0, "oxygens_with_two_or_more_hydrogens": 1, "quench_ps": 14.7, "structure_from_learned_potential": {"lattice_angstrom": [[10.97, 0.0, 0.0], [-5.485, 9.5, 0.0], [0.0, 0.0, 26.305]], "sites_fractional": [["W", 0.1256, 0.6343, 0.0554], ["S", 0.7921, 0.3002, 0.9958], ["S", 0.7936, 0.3011, 0.1145], ["W", 0.2937, 0.9681, 0.0551], ["S", 0.9599, 0.6342, 0.9958], ["S", 0.9591, 0.6345, 0.1146], ["W", 0.1271, 0.1338, 0.0542], ["S", 0.7926, 0.7994, 0.9956], ["S", 0.7929, 0.801, 0.1141], ["W", 0.2934, 0.467, 0.0552], ["S", 0.9589, 0.1324, 0.9944], ["S", 0.9591, 0.1321, 0.1129], ["W", 0.459, 0.8004, 0.0557], ["S", 0.1253, 0.4667, 0.9969], ["S", 0.1251, 0.4659, 0.1143], ["W", 0.4593, 0.3005, 0.0549], ["S", 0.1274, 0.9667, 0.9954], ["S", 0.1269, 0.9683, 0.1139], ["W", 0.626, 0.6335, 0.0551], ["S", 0.2937, 0.3017, 0.9953], ["S", 0.2919, 0.3001, 0.1142], ["W", 0.7919, 0.9661, 0.0543], ["S", 0.4598, 0.6348, 0.996], ["S", 0.4597, 0.6336, 0.1147], ["W", 0.6255, 0.1344, 0.0556], ["S", 0.2929, 0.8003, 0.9961], ["S", 0.292, 0.8005, 0.1145], ["W", 0.7927, 0.4673, 0.0551], ["S", 0.46, 0.1341, 0.9957], ["S", 0.4592, 0.1348, 0.115], ["W", 0.96, 0.8009, 0.055], ["S", 0.6266, 0.4678, 0.9955], ["S", 0.6258, 0.4671, 0.1142], ["W", 0.958, 0.2989, 0.0548], ["S", 0.6234, 0.9672, 0.9967], ["S", 0.6272, 0.9679, 0.1146], ["O", 0.2395, 0.5626, 0.8913], ["O", 0.7321, 0.9477, 0.9011], ["O", 0.9088, 0.2171, 0.7464], ["Nb", 0.3377, 0.7892, 0.2859], ["O", 0.9982, 0.8126, 0.6498], ["O", 0.9332, 0.8166, 0.5569], ["O", 0.4974, 0.0746, 0.6464], ["Ba", 0.6879, 0.5932, 0.6473], ["O", 0.3966, 0.6947, 0.5212], ["O", 0.5029, 0.7656, 0.8414], ["O", 0.2364, 0.2884, 0.7111], ["Nb", 0.3545, 0.1261, 0.2863], ["O", 0.2331, 0.7082, 0.8007], ["O", 0.5456, 0.2921, 0.2633], ["O", 0.4634, 0.9225, 0.3988], ["O", 0.5022, 0.0309, 0.8635], ["Ba", 0.6807, 0.6481, 0.8154], ["Nb", 0.791, 0.3934, 0.407], ["O", 0.7774, 0.5372, 0.4496], ["Nb", 0.5988, 0.3893, 0.5015], ["O", 0.1479, 0.5008, 0.5437], ["O", 0.6815, 0.4046, 0.3565], ["O", 0.2551, 0.5525, 0.4391], ["O", 0.4498, 0.7892, 0.6272], ["Nb", 0.1183, 0.5575, 0.4817], ["O", 0.1507, 0.8587, 0.7413], ["O", 0.4662, 0.3988, 0.4653], ["O", 0.0018, 0.2074, 0.2206], ["O", 0.9796, 0.5624, 0.7203], ["O", 0.7469, 0.2017, 0.3869], ["Nb", 0.9768, 0.3031, 0.8073], ["O", 0.7599, 0.1843, 0.5855], ["Ba", 0.3398, 0.4181, 0.3804], ["Ba", 0.9601, 0.361, 0.6527], ["O", 0.4749, 0.9935, 0.5574], ["Nb", 0.3297, 0.627, 0.5904], ["O", 0.7723, 0.8172, 0.297], ["O", 0.5834, 0.8811, 0.4779], ["O", 0.3896, 0.6425, 0.3003], ["O", 0.9528, 0.4053, 0.4586], ["Nb", 0.414, 0.7694, 0.4408], ["O", 0.9763, 0.9304, 0.2157], ["O", 0.7067, 0.5798, 0.2251], ["Nb", 0.0281, 0.572, 0.3047], ["O", 0.0392, 0.1128, 0.6232], ["O", 0.9939, 0.8294, 0.4441], ["O", 0.2622, 0.1851, 0.5719], ["Nb", 0.9587, 0.2139, 0.2842], ["O", 0.0515, 0.2108, 0.8546], ["Nb", 0.0978, 0.9524, 0.6967], ["O", 0.1678, 0.9751, 0.303], ["O", 0.3572, 0.2086, 0.3452], ["Nb", 0.2683, 0.2808, 0.6382], ["O", 0.5091, 0.6163, 0.5811], ["Nb", 0.0363, 0.6419, 0.7814], ["O", 0.9359, 0.7118, 0.8115], ["Nb", 0.6206, 0.0194, 0.6087], ["O", 0.5009, 0.6884, 0.3947], ["O", 0.0567, 0.4032, 0.3093], ["O", 0.1718, 0.6479, 0.2514], ["O", 0.2124, 0.7453, 0.3396], ["Nb", 0.6224, 0.9825, 0.8445], ["O", 0.8502, 0.4619, 0.2733], ["O", 0.9507, 0.4608, 0.82], ["Nb", 0.0363, 0.7081, 0.5922], ["O", 0.7071, 0.7905, 0.7198], ["O", 0.5532, 0.8805, 0.2891], ["Ba", 0.8035, 0.1337, 0.4867], ["O", 0.4458, 0.0209, 0.3154], ["O", 0.0103, 0.0845, 0.5124], ["O", 0.9789, 0.0099, 0.7243], ["Nb", 0.9081, 0.0248, 0.8688], ["Nb", 0.3689, 0.4456, 0.7518], ["O", 0.1836, 0.6812, 0.6145], ["Nb", 0.8751, 0.709, 0.4889], ["O", 0.9598, 0.7195, 0.2983], ["O", 0.3892, 0.622, 0.7451], ["Ba", 0.2359, 0.9539, 0.4018], ["O", 0.7039, 0.5481, 0.5413], ["O", 0.6272, 0.9792, 0.7704], ["O", 0.8293, 0.9436, 0.808], ["O", 0.1676, 0.4299, 0.7895], ["O", 0.2832, 0.1954, 0.2336], ["Nb", 0.3876, 0.0844, 0.5897], ["O", 0.7043, 0.9145, 0.5703], ["O", 0.7271, 0.7553, 0.4824], ["Nb", 0.6036, 0.7586, 0.5299], ["Nb", 0.5832, 0.7396, 0.3277], ["O", 0.2491, 0.4478, 0.6269], ["O", 0.3436, 0.9211, 0.2313], ["Ba", 0.3914, 0.8566, 0.717], ["O", 0.2408, 0.7641, 0.461], ["O", 0.5816, 0.5606, 0.3176], ["O", 0.6644, 0.28, 0.4645], ["O", 0.688, 0.4152, 0.8542], ["O", 0.8024, 0.1628, 0.845], ["O", 0.4015, 0.4787, 0.824], ["O", 0.7628, 0.1461, 0.289], ["O", 0.1997, 0.9353, 0.5705], ["O", 0.5112, 0.2472, 0.5532], ["O", 0.2613, 0.0818, 0.6611], ["O", 0.4517, 0.3578, 0.6383], ["Nb", 0.3238, 0.6111, 0.8285], ["O", 0.6967, 0.9313, 0.3662], ["Nb", 0.9663, 0.8909, 0.2857], ["O", 0.999, 0.0808, 0.3141], ["Nb", 0.0632, 0.0263, 0.5661], ["O", 0.9632, 0.5313, 0.3739], ["Nb", 0.6306, 0.0443, 0.3429], ["Nb", 0.7826, 0.9734, 0.7316], ["O", 0.7183, 0.0236, 0.672], ["O", 0.8936, 0.5472, 0.6158], ["O", 0.0126, 0.6502, 0.5201], ["O", 0.9856, 0.9098, 0.8842], ["Nb", 0.676, 0.4662, 0.2842], ["O", 0.5422, 0.4771, 0.7369], ["H", 0.685, 0.6532, 0.2192], ["H", 0.19, 0.1753, 0.2245], ["H", 0.9694, 0.0127, 0.2055], ["H", 0.2875, 0.8757, 0.2015], ["H", 0.189, 0.5167, 0.9222], ["H", 0.6211, 0.3172, 0.8602], ["H", 0.777, 0.4191, 0.8467], ["H", 0.9914, 0.8423, 0.8608]]}, "structure_after_r2scan": {"lattice_angstrom": [[10.97, 0.0, 0.0], [-5.485, 9.5, 0.0], [0.0, 0.0, 26.305]], "sites_fractional": [["W", 0.0838, 0.5873, 0.0552], ["S", 0.7495, 0.2534, 0.9953], ["S", 0.7515, 0.2541, 0.1149], ["W", 0.2512, 0.9208, 0.0554], ["S", 0.9171, 0.587, 0.9954], ["S", 0.9174, 0.5874, 0.1149], ["W", 0.0841, 0.0869, 0.0545], ["S", 0.7498, 0.7526, 0.9953], ["S", 0.7509, 0.7547, 0.1145], ["W", 0.2505, 0.42, 0.0552], ["S", 0.9168, 0.0868, 0.9944], ["S", 0.9166, 0.0863, 0.1138], ["W", 0.4167, 0.7534, 0.0559], ["S", 0.0841, 0.4206, 0.9955], ["S", 0.0833, 0.4197, 0.1147], ["W", 0.4171, 0.2538, 0.0552], ["S", 0.0852, 0.92, 0.9954], ["S", 0.0843, 0.9209, 0.1145], ["W", 0.5838, 0.5866, 0.0555], ["S", 0.2512, 0.2542, 0.9952], ["S", 0.2495, 0.2528, 0.1147], ["W", 0.7496, 0.92, 0.0545], ["S", 0.4175, 0.5875, 0.9958], ["S", 0.4169, 0.586, 0.1153], ["W", 0.5838, 0.0873, 0.0556], ["S", 0.2511, 0.7543, 0.9959], ["S", 0.2498, 0.7536, 0.1153], ["W", 0.7506, 0.4204, 0.0552], ["S", 0.4177, 0.0873, 0.9956], ["S", 0.4173, 0.0878, 0.1152], ["W", 0.9176, 0.7538, 0.055], ["S", 0.5839, 0.4204, 0.9956], ["S", 0.5836, 0.4197, 0.1151], ["W", 0.9168, 0.2535, 0.0547], ["S", 0.5806, 0.9192, 0.9962], ["S", 0.5846, 0.9207, 0.1152], ["O", 0.2105, 0.5846, 0.8874], ["O", 0.6981, 0.9705, 0.8946], ["O", 0.9051, 0.2312, 0.7414], ["Nb", 0.3632, 0.8048, 0.2972], ["O", 0.0129, 0.8263, 0.6403], ["O", 0.9723, 0.8351, 0.548], ["O", 0.5279, 0.0918, 0.64], ["Ba", 0.7087, 0.6003, 0.6626], ["O", 0.4293, 0.6491, 0.5171], ["O", 0.4763, 0.7892, 0.8341], ["O", 0.2475, 0.2975, 0.7133], ["Nb", 0.3778, 0.1374, 0.2922], ["O", 0.2059, 0.7101, 0.7894], ["O", 0.5674, 0.2966, 0.2649], ["O", 0.4944, 0.9145, 0.402], ["O", 0.481, 0.0619, 0.8479], ["Ba", 0.6666, 0.6707, 0.8297], ["Nb", 0.8083, 0.4022, 0.4092], ["O", 0.7951, 0.5523, 0.4527], ["Nb", 0.6126, 0.4115, 0.4976], ["O", 0.1718, 0.5157, 0.5381], ["O", 0.7108, 0.4306, 0.3582], ["O", 0.2665, 0.5604, 0.4332], ["O", 0.4517, 0.8112, 0.6117], ["Nb", 0.1296, 0.5628, 0.4771], ["O", 0.13, 0.8607, 0.7347], ["O", 0.4632, 0.3856, 0.4643], ["O", 0.044, 0.222, 0.2222], ["O", 0.9238, 0.5736, 0.7129], ["O", 0.7722, 0.218, 0.3857], ["Nb", 0.9626, 0.3197, 0.8028], ["O", 0.7862, 0.1688, 0.5706], ["Ba", 0.3343, 0.4213, 0.3671], ["Ba", 0.9534, 0.3537, 0.6457], ["O", 0.5065, 0.0333, 0.5481], ["Nb", 0.3496, 0.6249, 0.5867], ["O", 0.8127, 0.8214, 0.317], ["O", 0.5953, 0.8737, 0.4891], ["O", 0.4095, 0.6573, 0.3159], ["O", 0.9602, 0.4021, 0.4588], ["Nb", 0.4393, 0.7648, 0.4453], ["O", 0.0037, 0.9523, 0.2289], ["O", 0.7288, 0.5839, 0.2257], ["Nb", 0.0529, 0.5918, 0.3109], ["O", 0.0673, 0.1126, 0.6249], ["O", 0.0337, 0.8462, 0.433], ["O", 0.2961, 0.2081, 0.5735], ["Nb", 0.9865, 0.2339, 0.2839], ["O", 0.0266, 0.2311, 0.8568], ["Nb", 0.0959, 0.9682, 0.6893], ["O", 0.1936, 0.9975, 0.3237], ["O", 0.405, 0.2307, 0.3511], ["Nb", 0.2894, 0.2919, 0.6419], ["O", 0.521, 0.6234, 0.5961], ["Nb", 0.0079, 0.659, 0.7716], ["O", 0.9124, 0.7241, 0.8065], ["Nb", 0.6388, 0.0177, 0.5985], ["O", 0.5413, 0.685, 0.4029], ["O", 0.084, 0.4202, 0.3107], ["O", 0.2091, 0.6723, 0.2594], ["O", 0.2371, 0.7636, 0.3488], ["Nb", 0.5977, 0.0049, 0.8341], ["O", 0.8743, 0.4763, 0.2803], ["O", 0.9368, 0.4769, 0.8105], ["Nb", 0.0446, 0.7074, 0.5873], ["O", 0.6898, 0.8025, 0.7165], ["O", 0.5837, 0.8861, 0.2943], ["Ba", 0.8317, 0.1001, 0.4705], ["O", 0.4773, 0.0341, 0.3246], ["O", 0.0587, 0.1044, 0.5099], ["O", 0.9685, 0.0126, 0.7188], ["Nb", 0.8784, 0.0455, 0.8675], ["Nb", 0.3652, 0.4615, 0.7555], ["O", 0.1807, 0.6711, 0.6139], ["Nb", 0.9087, 0.7435, 0.4795], ["O", 0.0055, 0.7412, 0.2956], ["O", 0.375, 0.6297, 0.7405], ["Ba", 0.3051, 0.9966, 0.4163], ["O", 0.6923, 0.5983, 0.5326], ["O", 0.6142, 0.9959, 0.7605], ["O", 0.8184, 0.9651, 0.8044], ["O", 0.1576, 0.4382, 0.7873], ["O", 0.2898, 0.2034, 0.2476], ["Nb", 0.4251, 0.1161, 0.5868], ["O", 0.7209, 0.8927, 0.577], ["O", 0.7874, 0.8194, 0.4794], ["Nb", 0.6336, 0.7411, 0.5333], ["Nb", 0.614, 0.7482, 0.3369], ["O", 0.2557, 0.4477, 0.6261], ["O", 0.3516, 0.9534, 0.2468], ["Ba", 0.3782, 0.8625, 0.7065], ["O", 0.2792, 0.7738, 0.4697], ["O", 0.5957, 0.5685, 0.3158], ["O", 0.6629, 0.2915, 0.4599], ["O", 0.6817, 0.4357, 0.8547], ["O", 0.7826, 0.1799, 0.8364], ["O", 0.3871, 0.5042, 0.8272], ["O", 0.7871, 0.1559, 0.2872], ["O", 0.2374, 0.9605, 0.5674], ["O", 0.5575, 0.295, 0.5562], ["O", 0.2784, 0.0901, 0.6636], ["O", 0.4726, 0.3658, 0.646], ["Nb", 0.2994, 0.6284, 0.824], ["O", 0.7305, 0.9513, 0.3733], ["Nb", 0.0044, 0.9123, 0.2981], ["O", 0.0245, 0.1096, 0.319], ["Nb", 0.1013, 0.0398, 0.5647], ["O", 0.9903, 0.553, 0.3798], ["Nb", 0.6624, 0.0559, 0.342], ["Nb", 0.7755, 0.9857, 0.7274], ["O", 0.7368, 0.0464, 0.6639], ["O", 0.8907, 0.5483, 0.6051], ["O", 0.0307, 0.6598, 0.5136], ["O", 0.9408, 0.9184, 0.8877], ["Nb", 0.6941, 0.4735, 0.2852], ["O", 0.5432, 0.4998, 0.7459], ["H", 0.7626, 0.6814, 0.218], ["H", 0.2205, 0.2173, 0.2294], ["H", 0.0149, 0.0438, 0.2179], ["H", 0.285, 0.914, 0.2192], ["H", 0.1721, 0.506, 0.9109], ["H", 0.6151, 0.3363, 0.8579], ["H", 0.7687, 0.4414, 0.8426], ["H", 0.9794, 0.8741, 0.8662]]}, "definitions": "The barrier for holes is the channel's valence edge less the insulator's, and that for electrons is the insulator's conduction edge less the channel's. By our own rule, the glass's valence edge passes over one filled level for every 20 anions, which in oxides usually puts it 0.2 to 0.7 eV under the highest, and with nitrogen can put it further. Its conduction edge passes over up to as many empty levels that are spread over fewer than ten atoms.", "run_times": ["r²SCAN and HSE06 on the channel in our DFT code, 2 runs (3 to 12 atoms): 22 to 28 s each on 16 vCPUs (AMD EPYC, Intel Xeon).", "melt, quench and vibrations of the glass with PET-MAD, 6 runs (96 atoms): 2,030 to 2,293 s each on 4 vCPUs (AMD EPYC).", "r²SCAN relaxation of the glass in our DFT code, 6 runs (96 atoms): 212 to 888 s each on 16 vCPUs (AMD EPYC, Intel Xeon).", "levels of the glass in our DFT code, once with HSE06 and twice with dielectric-dependent PBE0, 6 runs (96 atoms): 299 to 425 s each on 16 vCPUs (AMD EPYC).", "melt and quench of the film with PET-MAD, 16 runs (124 atoms): 1,020 to 2,087 s each on 4 vCPUs (AMD EPYC, Intel Xeon).", "relaxation of the sheet on the film with PET-MAD and D3, 16 runs (160 atoms): 394 to 878 s each on 4 vCPUs (AMD EPYC).", "r²SCAN+rVV10 relaxation of the stack in our DFT code, 16 runs (160 atoms): 66 to 257 s each on 16 vCPUs (AMD EPYC, Intel Xeon)."]}